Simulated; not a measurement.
{"material": "amorphous Al₀.₅Y₀.₅O₁.₀₉N₀.₂₇ on 4H-SiC", "family": "amorphous insulators on GaN and silicon carbide", "design": {"channel": "4H-SiC", "host": "Al", "guest": "Y", "share": 0.5, "nitrogen": 0.2}, "what": "one periodic stack of amorphous Al₀.₅Y₀.₅O₁.₀₉N₀.₂₇ and 4H-SiC(0001), with two interfaces", "formula": "Al22Y22C120H24N14O57Si120", "method": "Quenched from the melt with the learned potential PET-MAD, and partly relaxed in r²SCAN with the channel's inner planes held. The barriers use this stack's line-up, HSE06 edges for the channel, and dielectric-dependent PBE0 edges for the vibrating glass. The channel is two mirrored halves, whose backs are capped with hydrogen and face each other across a gap.", "check_against_measurements": {"summary": "Barriers for holes were compared with 18 photoemission values from three groups, mostly of simple oxides on GaN. A change of insulator within one group's values was 0.63 eV off, against 1.03 eV for predicting no change, but among the metal oxides alone it was hardly better than predicting no change. Barriers for electrons failed the same check (1.6 eV off, no better than no change), and oxynitrides, the interface's own dipole and the other properties are unchecked.", "properties": {"barrier for holes": {"bar": "missed, with an error in a change of 0.63 eV, where 0.5 was allowed and predicting no change gives 1.03", "least_change_taken_as_resolved": "0.65 eV"}}, "failed": {"barrier for electrons": "an error in a change of 1.63 eV, against a bar of 0.50 and 1.60 for predicting no change"}}, "known_limit": "Against 12 measured cases on GaN and SiC, ten of this method's conduction edges were within about 0.8 eV, as often high as low. MgO's was about 3 eV too low, and that of an oxide of Al and Ti 1.5 eV too high. So a change in the barrier for electrons between insulators was no better than predicting none.", "caveats": ["By our own rule, a cell is partly crystallised if its cations' strongest Bragg peak is over half a perfect crystal's. Glassy ones have 0.15 to 0.4 of it, and some lie between.", "The hybrid's gaps of these glasses can miss those of real films by about 2 eV either way. Silica's is 9.9 eV against a measured 8.9 (Afanas'ev and Stesmans, 2000), and MgO's barriers on GaN are 2.3 eV for holes and 0.1 for electrons, against a measured 1.2 and 2.8 (Supardan and colleagues, 2019)."], "against_photoemission": "This very pair wasn't compared. In the check's Al₂O₃ on 4H-SiC, the insulator's conduction edge over the channel's valence edge is 0.82 eV below one group's measured value, and the barrier for holes is 0.71 eV above one group's measured value. In the check's Al₂Hf₂O₇ on 4H-SiC, the insulator's conduction edge over the channel's valence edge is 0.24 eV below one group's measured value, and the barrier for holes is 1.01 eV above one group's measured value. Nitrogen moves the valence edge, and this design may miss by another amount.", "quench_ps": 13.8, "partly_crystallised": false, "strongest_bragg_peak_of_the_cations": 0.193, "barriers_ev": {"electrons": 0.714, "holes": 1.042}, "r2scan_gap_at_one_k_point_ev": 2.913, "largest_force_left_ev_angstrom": 0.049, "structure_from_learned_potential": {"lattice_angstrom": [[9.228, 5.328, 0.0], [-9.228, 5.328, 0.0], [0.0, 0.0, 44.835]], "sites_fractional": [["Si", 0.9973, 0.5008, 0.6112], ["Si", 0.1691, 0.8369, 0.6109], ["Si", 0.0008, 0.0009, 0.6122], ["Si", 0.1662, 0.3376, 0.6111], ["Si", 0.3302, 0.6632, 0.613], ["Si", 0.3319, 0.166, 0.6103], ["Si", 0.504, 0.5012, 0.6109], ["Si", 0.668, 0.8341, 0.6111], ["Si", 0.4996, 0.0013, 0.612], ["Si", 0.6665, 0.3297, 0.6123], ["Si", 0.8351, 0.6688, 0.612], ["Si", 0.8328, 0.1676, 0.6101], ["C", 0.1671, 0.6682, 0.598], ["C", 0.3352, 0.0014, 0.5969], ["C", 0.1661, 0.168, 0.5974], ["C", 0.3359, 0.5023, 0.5973], ["C", 0.4983, 0.8326, 0.5992], ["C", 0.5006, 0.3318, 0.5978], ["C", 0.6697, 0.6695, 0.5971], ["C", 0.8344, 0.0002, 0.5972], ["C", 0.6651, 0.165, 0.5972], ["C", 0.8305, 0.4998, 0.5979], ["C", 0.0014, 0.8349, 0.5978], ["C", 0.9984, 0.335, 0.5967], ["Si", 0.1669, 0.6668, 0.5554], ["Si", 0.3338, 0.0003, 0.5548], ["Si", 0.1663, 0.1668, 0.5552], ["Si", 0.3338, 0.5007, 0.5553], ["Si", 0.4993, 0.8329, 0.5557], ["Si", 0.5001, 0.333, 0.5553], ["Si", 0.6674, 0.6674, 0.5551], ["Si", 0.8338, 0.9999, 0.5551], ["Si", 0.6661, 0.1664, 0.555], ["Si", 0.8326, 0.4998, 0.5554], ["Si", 0.0, 0.8336, 0.5553], ["Si", 0.9997, 0.3337, 0.5549], ["C", 0.1667, 0.5, 0.5411], ["C", 0.3333, 0.8333, 0.5411], ["C", 0.1667, 1.0, 0.5411], ["C", 0.3333, 0.3333, 0.5411], ["C", 0.5, 0.6667, 0.5411], ["C", 0.5, 0.1667, 0.5411], ["C", 0.6667, 0.5, 0.5411], ["C", 0.8333, 0.8333, 0.5411], ["C", 0.6667, 1.0, 0.5411], ["C", 0.8333, 0.3333, 0.5411], ["C", 0.0, 0.6667, 0.5411], ["C", 0.0, 0.1667, 0.5411], ["Si", 0.1667, 0.5, 0.4989], ["Si", 0.3333, 0.8333, 0.4989], ["Si", 0.1667, 1.0, 0.4989], ["Si", 0.3333, 0.3333, 0.4989], ["Si", 0.5, 0.6667, 0.4989], ["Si", 0.5, 0.1667, 0.4989], ["Si", 0.6667, 0.5, 0.4989], ["Si", 0.8333, 0.8333, 0.4989], ["Si", 0.6667, 1.0, 0.4989], ["Si", 0.8333, 0.3333, 0.4989], ["Si", 0.0, 0.6667, 0.4989], ["Si", 0.0, 0.1667, 0.4989], ["C", 0.1667, 0.6667, 0.4848], ["C", 0.3333, 0.0, 0.4848], ["C", 0.1667, 0.1667, 0.4848], ["C", 0.3333, 0.5, 0.4848], ["C", 0.5, 0.8333, 0.4848], ["C", 0.5, 0.3333, 0.4848], ["C", 0.6667, 0.6667, 0.4848], ["C", 0.8333, 0.0, 0.4848], ["C", 0.6667, 0.1667, 0.4848], ["C", 0.8333, 0.5, 0.4848], ["C", 0.0, 0.8333, 0.4848], ["C", 0.0, 0.3333, 0.4848], ["Si", 0.1667, 0.6667, 0.4427], ["Si", 0.3333, 0.0, 0.4427], ["Si", 0.1667, 0.1667, 0.4427], ["Si", 0.3333, 0.5, 0.4427], ["Si", 0.5, 0.8333, 0.4427], ["Si", 0.5, 0.3333, 0.4427], ["Si", 0.6667, 0.6667, 0.4427], ["Si", 0.8333, 0.0, 0.4427], ["Si", 0.6667, 0.1667, 0.4427], ["Si", 0.8333, 0.5, 0.4427], ["Si", 0.0, 0.8333, 0.4427], ["Si", 0.0, 0.3333, 0.4427], ["C", 1.0, 0.5, 0.4288], ["C", 0.1667, 0.8333, 0.4288], ["C", 0.0, 0.0, 0.4288], ["C", 0.1667, 0.3333, 0.4288], ["C", 0.3333, 0.6667, 0.4288], ["C", 0.3333, 0.1667, 0.4288], ["C", 0.5, 0.5, 0.4288], ["C", 0.6667, 0.8333, 0.4288], ["C", 0.5, 1.0, 0.4288], ["C", 0.6667, 0.3333, 0.4288], ["C", 0.8333, 0.6667, 0.4288], ["C", 0.8333, 0.1667, 0.4288], ["Si", 1.0, 0.5, 0.3866], ["Si", 0.1667, 0.8333, 0.3866], ["Si", 0.0, 0.0, 0.3866], ["Si", 0.1667, 0.3333, 0.3866], ["Si", 0.3333, 0.6667, 0.3866], ["Si", 0.3333, 0.1667, 0.3866], ["Si", 0.5, 0.5, 0.3866], ["Si", 0.6667, 0.8333, 0.3866], ["Si", 0.5, 1.0, 0.3866], ["Si", 0.6667, 0.3333, 0.3866], ["Si", 0.8333, 0.6667, 0.3866], ["Si", 0.8333, 0.1667, 0.3866], ["C", 0.1667, 0.6667, 0.3725], ["C", 0.3333, 0.0, 0.3725], ["C", 0.1667, 0.1667, 0.3725], ["C", 0.3333, 0.5, 0.3725], ["C", 0.5, 0.8333, 0.3725], ["C", 0.5, 0.3333, 0.3725], ["C", 0.6667, 0.6667, 0.3725], ["C", 0.8333, 0.0, 0.3725], ["C", 0.6667, 0.1667, 0.3725], ["C", 0.8333, 0.5, 0.3725], ["C", 0.0, 0.8333, 0.3725], ["C", 0.0, 0.3333, 0.3725], ["H", 0.1667, 0.6667, 0.3487], ["H", 0.3333, 0.0, 0.3487], ["H", 0.1667, 0.1667, 0.3487], ["H", 0.3333, 0.5, 0.3487], ["H", 0.5, 0.8333, 0.3487], ["H", 0.5, 0.3333, 0.3487], ["H", 0.6667, 0.6667, 0.3487], ["H", 0.8333, 0.0, 0.3487], ["H", 0.6667, 0.1667, 0.3487], ["H", 0.8333, 0.5, 0.3487], ["H", 0.0, 0.8333, 0.3487], ["H", 0.0, 0.3333, 0.3487], ["Si", 0.9997, 0.5059, 0.0], ["Si", 0.1642, 0.8332, 0.9987], ["Si", 0.9985, 0.0017, 0.0019], ["Si", 0.1661, 0.3362, 0.0014], ["Si", 0.3371, 0.6673, 0.9983], ["Si", 0.333, 0.1699, 0.9993], ["Si", 0.499, 0.4988, 0.0004], ["Si", 0.6669, 0.8365, 0.9994], ["Si", 0.5047, 0.0036, 0.0002], ["Si", 0.6624, 0.3377, 0.0014], ["Si", 0.831, 0.6671, 0.9982], ["Si", 0.8343, 0.1767, 0.9998], ["C", 0.1692, 0.6695, 0.0125], ["C", 0.3325, 0.0004, 0.0124], ["C", 0.1658, 0.1686, 0.0142], ["C", 0.3339, 0.5016, 0.0139], ["C", 0.5004, 0.8339, 0.0135], ["C", 0.4965, 0.3337, 0.0152], ["C", 0.6668, 0.669, 0.0131], ["C", 0.8317, 0.0055, 0.0134], ["C", 0.6677, 0.1722, 0.0144], ["C", 0.8334, 0.504, 0.0136], ["C", 0.9983, 0.8327, 0.0138], ["C", 0.0006, 0.3395, 0.0142], ["Si", 0.1674, 0.6673, 0.0557], ["Si", 0.3329, 0.9998, 0.0555], ["Si", 0.1669, 0.1671, 0.0564], ["Si", 0.3337, 0.5006, 0.0562], ["Si", 0.5, 0.833, 0.0559], ["Si", 0.499, 0.3331, 0.0567], ["Si", 0.6671, 0.6672, 0.0558], ["Si", 0.8325, 0.001, 0.0561], ["Si", 0.6669, 0.1676, 0.0563], ["Si", 0.8336, 0.5012, 0.0561], ["Si", 0.9996, 0.8326, 0.0561], ["Si", 0.9998, 0.3345, 0.0564], ["C", 0.1667, 0.5, 0.0701], ["C", 0.3333, 0.8333, 0.0701], ["C", 0.1667, 1.0, 0.0701], ["C", 0.3333, 0.3333, 0.0701], ["C", 0.5, 0.6667, 0.0701], ["C", 0.5, 0.1667, 0.0701], ["C", 0.6667, 0.5, 0.0701], ["C", 0.8333, 0.8333, 0.0701], ["C", 0.6667, 1.0, 0.0701], ["C", 0.8333, 0.3333, 0.0701], ["C", 0.0, 0.6667, 0.0701], ["C", 0.0, 0.1667, 0.0701], ["Si", 0.1667, 0.5, 0.1123], ["Si", 0.3333, 0.8333, 0.1123], ["Si", 0.1667, 1.0, 0.1123], ["Si", 0.3333, 0.3333, 0.1123], ["Si", 0.5, 0.6667, 0.1123], ["Si", 0.5, 0.1667, 0.1123], ["Si", 0.6667, 0.5, 0.1123], ["Si", 0.8333, 0.8333, 0.1123], ["Si", 0.6667, 1.0, 0.1123], ["Si", 0.8333, 0.3333, 0.1123], ["Si", 0.0, 0.6667, 0.1123], ["Si", 0.0, 0.1667, 0.1123], ["C", 0.1667, 0.6667, 0.1264], ["C", 0.3333, 0.0, 0.1264], ["C", 0.1667, 0.1667, 0.1264], ["C", 0.3333, 0.5, 0.1264], ["C", 0.5, 0.8333, 0.1264], ["C", 0.5, 0.3333, 0.1264], ["C", 0.6667, 0.6667, 0.1264], ["C", 0.8333, 0.0, 0.1264], ["C", 0.6667, 0.1667, 0.1264], ["C", 0.8333, 0.5, 0.1264], ["C", 0.0, 0.8333, 0.1264], ["C", 0.0, 0.3333, 0.1264], ["Si", 0.1667, 0.6667, 0.1685], ["Si", 0.3333, 0.0, 0.1685], ["Si", 0.1667, 0.1667, 0.1685], ["Si", 0.3333, 0.5, 0.1685], ["Si", 0.5, 0.8333, 0.1685], ["Si", 0.5, 0.3333, 0.1685], ["Si", 0.6667, 0.6667, 0.1685], ["Si", 0.8333, 0.0, 0.1685], ["Si", 0.6667, 0.1667, 0.1685], ["Si", 0.8333, 0.5, 0.1685], ["Si", 0.0, 0.8333, 0.1685], ["Si", 0.0, 0.3333, 0.1685], ["C", 1.0, 0.5, 0.1824], ["C", 0.1667, 0.8333, 0.1824], ["C", 0.0, 0.0, 0.1824], ["C", 0.1667, 0.3333, 0.1824], ["C", 0.3333, 0.6667, 0.1824], ["C", 0.3333, 0.1667, 0.1824], ["C", 0.5, 0.5, 0.1824], ["C", 0.6667, 0.8333, 0.1824], ["C", 0.5, 1.0, 0.1824], ["C", 0.6667, 0.3333, 0.1824], ["C", 0.8333, 0.6667, 0.1824], ["C", 0.8333, 0.1667, 0.1824], ["Si", 1.0, 0.5, 0.2246], ["Si", 0.1667, 0.8333, 0.2246], ["Si", 0.0, 0.0, 0.2246], ["Si", 0.1667, 0.3333, 0.2246], ["Si", 0.3333, 0.6667, 0.2246], ["Si", 0.3333, 0.1667, 0.2246], ["Si", 0.5, 0.5, 0.2246], ["Si", 0.6667, 0.8333, 0.2246], ["Si", 0.5, 1.0, 0.2246], ["Si", 0.6667, 0.3333, 0.2246], ["Si", 0.8333, 0.6667, 0.2246], ["Si", 0.8333, 0.1667, 0.2246], ["C", 0.1667, 0.6667, 0.2387], ["C", 0.3333, 0.0, 0.2387], ["C", 0.1667, 0.1667, 0.2387], ["C", 0.3333, 0.5, 0.2387], ["C", 0.5, 0.8333, 0.2387], ["C", 0.5, 0.3333, 0.2387], ["C", 0.6667, 0.6667, 0.2387], ["C", 0.8333, 0.0, 0.2387], ["C", 0.6667, 0.1667, 0.2387], ["C", 0.8333, 0.5, 0.2387], ["C", 0.0, 0.8333, 0.2387], ["C", 0.0, 0.3333, 0.2387], ["H", 0.1667, 0.6667, 0.2626], ["H", 0.3333, 0.0, 0.2626], ["H", 0.1667, 0.1667, 0.2626], ["H", 0.3333, 0.5, 0.2626], ["H", 0.5, 0.8333, 0.2626], ["H", 0.5, 0.3333, 0.2626], ["H", 0.6667, 0.6667, 0.2626], ["H", 0.8333, 0.0, 0.2626], ["H", 0.6667, 0.1667, 0.2626], ["H", 0.8333, 0.5, 0.2626], ["H", 0.0, 0.8333, 0.2626], ["H", 0.0, 0.3333, 0.2626], ["O", 0.5642, 0.552, 0.9104], ["Y", 0.8114, 0.5227, 0.8716], ["Al", 0.3856, 0.0158, 0.7298], ["O", 0.3242, 0.1706, 0.9632], ["Y", 0.2506, 0.6931, 0.7309], ["O", 0.9108, 0.923, 0.9123], ["O", 0.653, 0.351, 0.9655], ["O", 0.7981, 0.0451, 0.6991], ["O", 0.533, 0.4519, 0.7013], ["Y", 0.1808, 0.1864, 0.8509], ["N", 0.0214, 0.7067, 0.8991], ["O", 0.8838, 0.5918, 0.8241], ["Y", 0.1733, 0.3403, 0.7322], ["O", 0.3695, 0.6632, 0.9002], ["O", 0.3117, 0.1478, 0.6478], ["Y", 0.802, 0.9215, 0.7376], ["O", 0.07, 0.9311, 0.8383], ["N", 0.2781, 0.0038, 0.7624], ["Al", 0.9901, 0.2044, 0.7855], ["O", 0.914, 0.3898, 0.8583], ["O", 0.6888, 0.7352, 0.7109], ["N", 0.9602, 0.313, 0.7573], ["O", 0.9381, 0.8044, 0.7715], ["Al", 0.0122, 0.354, 0.9458], ["Al", 0.1686, 0.1855, 0.6619], ["N", 0.1634, 0.3413, 0.6488], ["N", 0.3737, 0.3256, 0.7508], ["Y", 0.5097, 0.6469, 0.6786], ["Al", 0.8949, 0.6462, 0.7506], ["Al", 0.5291, 0.2583, 0.8298], ["O", 0.0253, 0.591, 0.7575], ["O", 0.3793, 0.5895, 0.7215], ["Al", 0.1395, 0.4858, 0.6658], ["O", 0.2647, 0.8555, 0.8622], ["O", 0.7316, 0.7442, 0.8405], ["Y", 0.5042, 0.847, 0.9289], ["O", 0.9884, 0.9878, 0.9654], ["Al", 0.5093, 0.7591, 0.7939], ["O", 0.3009, 0.4358, 0.8589], ["Y", 0.2951, 0.8444, 0.8117], ["O", 0.3508, 0.6633, 0.9617], ["Al", 0.3805, 0.0274, 0.8797], ["O", 0.5141, 0.8754, 0.8228], ["O", 0.8492, 0.2119, 0.9631], ["Y", 0.6575, 0.1992, 0.9318], ["Al", 0.9515, 0.2756, 0.8816], ["O", 0.0001, 0.5115, 0.9614], ["Y", 0.0135, 0.8227, 0.6818], ["O", 0.6609, 0.2519, 0.8061], ["Al", 0.2704, 0.4933, 0.8236], ["Y", 0.6861, 0.5754, 0.8081], ["O", 0.677, 0.8444, 0.6486], ["Y", 0.713, 0.189, 0.7636], ["O", 0.7711, 0.3367, 0.7147], ["O", 0.3167, 0.6449, 0.6504], ["O", 0.7968, 0.147, 0.9033], ["O", 0.3559, 0.2085, 0.8154], ["Al", 0.1068, 0.8726, 0.8723], ["O", 0.5009, 0.4906, 0.964], ["O", 0.5276, 0.51, 0.6465], ["O", 0.2213, 0.221, 0.6989], ["Y", 0.1683, 0.0155, 0.9342], ["Al", 0.8263, 0.9963, 0.8903], ["O", 0.0023, 0.5034, 0.6475], ["Al", 0.3977, 0.2808, 0.7123], ["O", 0.845, 0.6741, 0.6488], ["O", 0.3712, 0.7621, 0.7726], ["O", 0.4886, 0.0081, 0.6496], ["O", 0.6697, 0.3157, 0.6489], ["Al", 0.8349, 0.8421, 0.9463], ["N", 0.7985, 0.0687, 0.7935], ["Y", 0.6707, 0.149, 0.6852], ["O", 0.2695, 0.8815, 0.702], ["Al", 0.0887, 0.9597, 0.7552], ["O", 0.7157, 0.4122, 0.9131], ["N", 0.2321, 0.0661, 0.8874], ["N", 0.0011, 0.0092, 0.6518], ["O", 0.5193, 0.1279, 0.8546], ["Y", 0.5359, 0.6419, 0.8692], ["Al", 0.293, 0.1812, 0.778], ["Y", 0.8913, 0.9185, 0.8136], ["O", 0.532, 0.011, 0.9647], ["O", 0.6799, 0.8404, 0.9618], ["Al", 0.8337, 0.0051, 0.6634], ["O", 0.6605, 0.7669, 0.7755], ["Al", 0.9529, 0.437, 0.7287], ["O", 0.9098, 0.6355, 0.7112], ["Y", 0.7289, 0.4904, 0.6808], ["O", 0.0086, 0.9426, 0.7201], ["N", 0.0876, 0.3975, 0.9089], ["Y", 0.6973, 0.0841, 0.8366], ["Y", 0.9816, 0.4736, 0.8077], ["O", 0.5574, 0.0307, 0.7318], ["O", 0.1559, 0.3433, 0.9646], ["O", 0.6426, 0.8662, 0.8891], ["Y", 0.1697, 0.6094, 0.8774], ["O", 0.4468, 0.5775, 0.8073], ["N", 0.9333, 0.1132, 0.8584], ["Y", 0.5453, 0.5615, 0.7454], ["O", 0.8169, 0.1486, 0.6467], ["O", 0.7209, 0.5219, 0.7625], ["Al", 0.3382, 0.0042, 0.668], ["O", 0.4616, 0.0151, 0.9118], ["Y", 0.3321, 0.4835, 0.9294], ["Al", 0.9931, 0.6641, 0.94], ["O", 0.4378, 0.1464, 0.6989], ["N", 0.8274, 0.6662, 0.9577], ["O", 0.1844, 0.8599, 0.6477], ["N", 0.0873, 0.1098, 0.7754], ["O", 0.597, 0.4298, 0.8462], ["N", 0.196, 0.6163, 0.8266], ["Al", 0.6474, 0.4947, 0.9397], ["O", 0.1416, 0.818, 0.9612], ["O", 0.1162, 0.336, 0.8106], ["N", 0.107, 0.4847, 0.7053]]}, "structure_after_r2scan": {"lattice_angstrom": [[9.228, 5.328, 0.0], [-9.228, 5.328, 0.0], [0.0, 0.0, 44.835]], "sites_fractional": [["Si", 0.9971, 0.4992, 0.6113], ["Si", 0.1683, 0.8346, 0.6109], ["Si", 0.9995, 0.9987, 0.6122], ["Si", 0.166, 0.3359, 0.6112], ["Si", 0.3301, 0.6617, 0.6128], ["Si", 0.3315, 0.164, 0.6103], ["Si", 0.5032, 0.4992, 0.6108], ["Si", 0.6666, 0.8317, 0.611], ["Si", 0.499, 0.9996, 0.6118], ["Si", 0.6663, 0.3284, 0.6124], ["Si", 0.8342, 0.6665, 0.612], ["Si", 0.8317, 0.1656, 0.6103], ["C", 0.1667, 0.6666, 0.5979], ["C", 0.3344, 0.9996, 0.5968], ["C", 0.1657, 0.1662, 0.5975], ["C", 0.3353, 0.5005, 0.5971], ["C", 0.4978, 0.8312, 0.5991], ["C", 0.4999, 0.33, 0.5979], ["C", 0.6689, 0.6676, 0.5971], ["C", 0.8333, 0.9985, 0.5972], ["C", 0.6648, 0.1637, 0.5972], ["C", 0.8304, 0.4983, 0.5979], ["C", 0.0006, 0.833, 0.5978], ["C", 0.9977, 0.333, 0.5968], ["Si", 0.1668, 0.6666, 0.5555], ["Si", 0.3338, 1.0, 0.5549], ["Si", 0.1662, 0.1665, 0.5553], ["Si", 0.3337, 0.5004, 0.5553], ["Si", 0.4991, 0.8325, 0.5557], ["Si", 0.5, 0.3325, 0.5554], ["Si", 0.6674, 0.6671, 0.5552], ["Si", 0.8337, 0.9995, 0.5551], ["Si", 0.6661, 0.1662, 0.5551], ["Si", 0.8325, 0.4995, 0.5555], ["Si", 0.9999, 0.8332, 0.5554], ["Si", 0.9994, 0.3332, 0.5551], ["C", 0.1667, 0.5, 0.5411], ["C", 0.3333, 0.8333, 0.5411], ["C", 0.1667, 1.0, 0.5411], ["C", 0.3333, 0.3333, 0.5411], ["C", 0.5, 0.6667, 0.5411], ["C", 0.5, 0.1667, 0.5411], ["C", 0.6667, 0.5, 0.5411], ["C", 0.8333, 0.8333, 0.5411], ["C", 0.6667, 1.0, 0.5411], ["C", 0.8333, 0.3333, 0.5411], ["C", 0.0, 0.6667, 0.5411], ["C", 0.0, 0.1667, 0.5411], ["Si", 0.1667, 0.5, 0.4989], ["Si", 0.3333, 0.8333, 0.4989], ["Si", 0.1667, 1.0, 0.4989], ["Si", 0.3333, 0.3333, 0.4989], ["Si", 0.5, 0.6667, 0.4989], ["Si", 0.5, 0.1667, 0.4989], ["Si", 0.6667, 0.5, 0.4989], ["Si", 0.8333, 0.8333, 0.4989], ["Si", 0.6667, 1.0, 0.4989], ["Si", 0.8333, 0.3333, 0.4989], ["Si", 0.0, 0.6667, 0.4989], ["Si", 0.0, 0.1667, 0.4989], ["C", 0.1667, 0.6667, 0.4848], ["C", 0.3333, 0.0, 0.4848], ["C", 0.1667, 0.1667, 0.4848], ["C", 0.3333, 0.5, 0.4848], ["C", 0.5, 0.8333, 0.4848], ["C", 0.5, 0.3333, 0.4848], ["C", 0.6667, 0.6667, 0.4848], ["C", 0.8333, 0.0, 0.4848], ["C", 0.6667, 0.1667, 0.4848], ["C", 0.8333, 0.5, 0.4848], ["C", 0.0, 0.8333, 0.4848], ["C", 0.0, 0.3333, 0.4848], ["Si", 0.1667, 0.6667, 0.4427], ["Si", 0.3333, 0.0, 0.4427], ["Si", 0.1667, 0.1667, 0.4427], ["Si", 0.3333, 0.5, 0.4427], ["Si", 0.5, 0.8333, 0.4427], ["Si", 0.5, 0.3333, 0.4427], ["Si", 0.6667, 0.6667, 0.4427], ["Si", 0.8333, 0.0, 0.4427], ["Si", 0.6667, 0.1667, 0.4427], ["Si", 0.8333, 0.5, 0.4427], ["Si", 0.0, 0.8333, 0.4427], ["Si", 0.0, 0.3333, 0.4427], ["C", 1.0, 0.5, 0.4288], ["C", 0.1667, 0.8333, 0.4288], ["C", 0.0, 0.0, 0.4288], ["C", 0.1667, 0.3333, 0.4288], ["C", 0.3333, 0.6667, 0.4288], ["C", 0.3333, 0.1667, 0.4288], ["C", 0.5, 0.5, 0.4288], ["C", 0.6667, 0.8333, 0.4288], ["C", 0.5, 1.0, 0.4288], ["C", 0.6667, 0.3333, 0.4288], ["C", 0.8333, 0.6667, 0.4288], ["C", 0.8333, 0.1667, 0.4288], ["Si", 1.0, 0.5, 0.3866], ["Si", 0.1667, 0.8333, 0.3866], ["Si", 0.0, 0.0, 0.3866], ["Si", 0.1667, 0.3333, 0.3866], ["Si", 0.3333, 0.6667, 0.3866], ["Si", 0.3333, 0.1667, 0.3866], ["Si", 0.5, 0.5, 0.3866], ["Si", 0.6667, 0.8333, 0.3866], ["Si", 0.5, 1.0, 0.3866], ["Si", 0.6667, 0.3333, 0.3866], ["Si", 0.8333, 0.6667, 0.3866], ["Si", 0.8333, 0.1667, 0.3866], ["C", 0.1667, 0.6667, 0.3725], ["C", 0.3333, 0.0, 0.3725], ["C", 0.1667, 0.1667, 0.3725], ["C", 0.3333, 0.5, 0.3725], ["C", 0.5, 0.8333, 0.3725], ["C", 0.5, 0.3333, 0.3725], ["C", 0.6667, 0.6667, 0.3725], ["C", 0.8333, 0.0, 0.3725], ["C", 0.6667, 0.1667, 0.3725], ["C", 0.8333, 0.5, 0.3725], ["C", 0.0, 0.8333, 0.3725], ["C", 0.0, 0.3333, 0.3725], ["H", 0.1667, 0.6667, 0.3487], ["H", 0.3333, 0.0, 0.3487], ["H", 0.1667, 0.1667, 0.3487], ["H", 0.3333, 0.5, 0.3487], ["H", 0.5, 0.8333, 0.3487], ["H", 0.5, 0.3333, 0.3487], ["H", 0.6667, 0.6667, 0.3487], ["H", 0.8333, 0.0, 0.3487], ["H", 0.6667, 0.1667, 0.3487], ["H", 0.8333, 0.5, 0.3487], ["H", 0.0, 0.8333, 0.3487], ["H", 0.0, 0.3333, 0.3487], ["Si", 1.0, 0.5028, 0.9999], ["Si", 0.164, 0.8308, 0.9987], ["Si", 0.9988, 1.0, 0.0019], ["Si", 0.1664, 0.334, 0.0014], ["Si", 0.3372, 0.6649, 0.9982], ["Si", 0.333, 0.1682, 0.9991], ["Si", 0.4998, 0.4974, 0.0005], ["Si", 0.6673, 0.8344, 0.9995], ["Si", 0.505, 0.0012, 0.9998], ["Si", 0.6617, 0.3342, 0.0012], ["Si", 0.8312, 0.6647, 0.9983], ["Si", 0.8345, 0.1738, 0.9997], ["C", 0.169, 0.6672, 0.0125], ["C", 0.333, 0.9986, 0.0121], ["C", 0.1659, 0.1669, 0.0142], ["C", 0.3342, 0.4996, 0.014], ["C", 0.5006, 0.832, 0.0135], ["C", 0.4968, 0.3319, 0.0152], ["C", 0.6673, 0.6674, 0.0133], ["C", 0.8321, 0.0036, 0.0135], ["C", 0.6676, 0.1698, 0.0143], ["C", 0.8334, 0.5011, 0.0134], ["C", 0.9986, 0.8311, 0.0138], ["C", 0.0008, 0.3372, 0.0143], ["Si", 0.1674, 0.6669, 0.0555], ["Si", 0.333, 0.9995, 0.0553], ["Si", 0.1669, 0.1668, 0.0563], ["Si", 0.3337, 0.5002, 0.0561], ["Si", 0.5, 0.8326, 0.0558], ["Si", 0.4988, 0.3326, 0.0565], ["Si", 0.6671, 0.6669, 0.0558], ["Si", 0.8325, 0.0008, 0.056], ["Si", 0.6669, 0.1672, 0.0562], ["Si", 0.8336, 0.5007, 0.0559], ["Si", 0.9995, 0.8321, 0.056], ["Si", 0.9998, 0.3342, 0.0563], ["C", 0.1667, 0.5, 0.0701], ["C", 0.3333, 0.8333, 0.0701], ["C", 0.1667, 1.0, 0.0701], ["C", 0.3333, 0.3333, 0.0701], ["C", 0.5, 0.6667, 0.0701], ["C", 0.5, 0.1667, 0.0701], ["C", 0.6667, 0.5, 0.0701], ["C", 0.8333, 0.8333, 0.0701], ["C", 0.6667, 1.0, 0.0701], ["C", 0.8333, 0.3333, 0.0701], ["C", 0.0, 0.6667, 0.0701], ["C", 0.0, 0.1667, 0.0701], ["Si", 0.1667, 0.5, 0.1123], ["Si", 0.3333, 0.8333, 0.1123], ["Si", 0.1667, 1.0, 0.1123], ["Si", 0.3333, 0.3333, 0.1123], ["Si", 0.5, 0.6667, 0.1123], ["Si", 0.5, 0.1667, 0.1123], ["Si", 0.6667, 0.5, 0.1123], ["Si", 0.8333, 0.8333, 0.1123], ["Si", 0.6667, 1.0, 0.1123], ["Si", 0.8333, 0.3333, 0.1123], ["Si", 0.0, 0.6667, 0.1123], ["Si", 0.0, 0.1667, 0.1123], ["C", 0.1667, 0.6667, 0.1264], ["C", 0.3333, 0.0, 0.1264], ["C", 0.1667, 0.1667, 0.1264], ["C", 0.3333, 0.5, 0.1264], ["C", 0.5, 0.8333, 0.1264], ["C", 0.5, 0.3333, 0.1264], ["C", 0.6667, 0.6667, 0.1264], ["C", 0.8333, 0.0, 0.1264], ["C", 0.6667, 0.1667, 0.1264], ["C", 0.8333, 0.5, 0.1264], ["C", 0.0, 0.8333, 0.1264], ["C", 0.0, 0.3333, 0.1264], ["Si", 0.1667, 0.6667, 0.1685], ["Si", 0.3333, 0.0, 0.1685], ["Si", 0.1667, 0.1667, 0.1685], ["Si", 0.3333, 0.5, 0.1685], ["Si", 0.5, 0.8333, 0.1685], ["Si", 0.5, 0.3333, 0.1685], ["Si", 0.6667, 0.6667, 0.1685], ["Si", 0.8333, 0.0, 0.1685], ["Si", 0.6667, 0.1667, 0.1685], ["Si", 0.8333, 0.5, 0.1685], ["Si", 0.0, 0.8333, 0.1685], ["Si", 0.0, 0.3333, 0.1685], ["C", 1.0, 0.5, 0.1824], ["C", 0.1667, 0.8333, 0.1824], ["C", 0.0, 0.0, 0.1824], ["C", 0.1667, 0.3333, 0.1824], ["C", 0.3333, 0.6667, 0.1824], ["C", 0.3333, 0.1667, 0.1824], ["C", 0.5, 0.5, 0.1824], ["C", 0.6667, 0.8333, 0.1824], ["C", 0.5, 1.0, 0.1824], ["C", 0.6667, 0.3333, 0.1824], ["C", 0.8333, 0.6667, 0.1824], ["C", 0.8333, 0.1667, 0.1824], ["Si", 1.0, 0.5, 0.2246], ["Si", 0.1667, 0.8333, 0.2246], ["Si", 0.0, 0.0, 0.2246], ["Si", 0.1667, 0.3333, 0.2246], ["Si", 0.3333, 0.6667, 0.2246], ["Si", 0.3333, 0.1667, 0.2246], ["Si", 0.5, 0.5, 0.2246], ["Si", 0.6667, 0.8333, 0.2246], ["Si", 0.5, 1.0, 0.2246], ["Si", 0.6667, 0.3333, 0.2246], ["Si", 0.8333, 0.6667, 0.2246], ["Si", 0.8333, 0.1667, 0.2246], ["C", 0.1667, 0.6667, 0.2387], ["C", 0.3333, 0.0, 0.2387], ["C", 0.1667, 0.1667, 0.2387], ["C", 0.3333, 0.5, 0.2387], ["C", 0.5, 0.8333, 0.2387], ["C", 0.5, 0.3333, 0.2387], ["C", 0.6667, 0.6667, 0.2387], ["C", 0.8333, 0.0, 0.2387], ["C", 0.6667, 0.1667, 0.2387], ["C", 0.8333, 0.5, 0.2387], ["C", 0.0, 0.8333, 0.2387], ["C", 0.0, 0.3333, 0.2387], ["H", 0.1667, 0.6667, 0.2626], ["H", 0.3333, 0.0, 0.2626], ["H", 0.1667, 0.1667, 0.2626], ["H", 0.3333, 0.5, 0.2626], ["H", 0.5, 0.8333, 0.2626], ["H", 0.5, 0.3333, 0.2626], ["H", 0.6667, 0.6667, 0.2626], ["H", 0.8333, 0.0, 0.2626], ["H", 0.6667, 0.1667, 0.2626], ["H", 0.8333, 0.5, 0.2626], ["H", 0.0, 0.8333, 0.2626], ["H", 0.0, 0.3333, 0.2626], ["O", 0.5577, 0.5276, 0.9101], ["Y", 0.814, 0.5098, 0.8711], ["Al", 0.3849, 0.0099, 0.7297], ["O", 0.3231, 0.1682, 0.963], ["Y", 0.2499, 0.6883, 0.7311], ["O", 0.9173, 0.9174, 0.9126], ["O", 0.6495, 0.3429, 0.9653], ["O", 0.7904, 0.033, 0.6991], ["O", 0.531, 0.4448, 0.7011], ["Y", 0.1854, 0.1761, 0.8508], ["N", 0.0247, 0.6974, 0.8989], ["O", 0.8885, 0.5831, 0.8243], ["Y", 0.1776, 0.3396, 0.7318], ["O", 0.3715, 0.6503, 0.9005], ["O", 0.31, 0.1435, 0.6478], ["Y", 0.8015, 0.9132, 0.7378], ["O", 0.0757, 0.92, 0.8384], ["N", 0.2769, 0.9926, 0.7626], ["Al", 0.9933, 0.1971, 0.785], ["O", 0.9044, 0.3668, 0.8572], ["O", 0.6905, 0.7271, 0.7104], ["N", 0.9631, 0.3014, 0.756], ["O", 0.935, 0.7931, 0.7717], ["Al", 0.0127, 0.3483, 0.9457], ["Al", 0.1676, 0.1824, 0.6618], ["N", 0.1642, 0.3391, 0.6489], ["N", 0.3752, 0.3164, 0.7508], ["Y", 0.5089, 0.642, 0.6786], ["Al", 0.8946, 0.6373, 0.7502], ["Al", 0.5331, 0.2546, 0.8296], ["O", 0.0215, 0.5783, 0.7574], ["O", 0.3794, 0.5838, 0.7217], ["Al", 0.1412, 0.4846, 0.6654], ["O", 0.2715, 0.8494, 0.8627], ["O", 0.7343, 0.7398, 0.8407], ["Y", 0.5061, 0.838, 0.9288], ["O", 0.9883, 0.9848, 0.9656], ["Al", 0.5084, 0.7524, 0.7945], ["O", 0.2996, 0.423, 0.8591], ["Y", 0.2919, 0.8347, 0.812], ["O", 0.3511, 0.6588, 0.9618], ["Al", 0.3864, 0.0225, 0.8797], ["O", 0.5159, 0.877, 0.8217], ["O", 0.8497, 0.2071, 0.963], ["Y", 0.6608, 0.1921, 0.9315], ["Al", 0.95, 0.2606, 0.8812], ["O", 0.001, 0.5064, 0.9613], ["Y", 0.0127, 0.8207, 0.6817], ["O", 0.6635, 0.2471, 0.8056], ["Al", 0.271, 0.4845, 0.8242], ["Y", 0.6961, 0.5757, 0.8078], ["O", 0.6746, 0.84, 0.6484], ["Y", 0.7138, 0.1803, 0.7635], ["O", 0.7734, 0.3319, 0.7144], ["O", 0.3177, 0.6429, 0.6501], ["O", 0.7947, 0.1313, 0.9025], ["O", 0.3597, 0.2014, 0.8154], ["Al", 0.112, 0.8639, 0.8727], ["O", 0.5049, 0.49, 0.9643], ["O", 0.5259, 0.5068, 0.6464], ["O", 0.2207, 0.2157, 0.6987], ["Y", 0.1675, 0.0111, 0.9342], ["Al", 0.8264, 0.982, 0.8899], ["O", 0.0033, 0.5015, 0.6474], ["Al", 0.3968, 0.2739, 0.7121], ["O", 0.8439, 0.6708, 0.6488], ["O", 0.3649, 0.7466, 0.7733], ["O", 0.4881, 0.0057, 0.6493], ["O", 0.6707, 0.3151, 0.6489], ["Al", 0.8365, 0.8387, 0.9464], ["N", 0.8016, 0.0653, 0.7935], ["Y", 0.6694, 0.1448, 0.685], ["O", 0.2701, 0.8764, 0.7017], ["Al", 0.0871, 0.9496, 0.7562], ["O", 0.7288, 0.4107, 0.914], ["N", 0.2363, 0.0587, 0.8876], ["N", 0.9995, 0.0069, 0.6517], ["O", 0.5257, 0.1292, 0.8553], ["Y", 0.5356, 0.6243, 0.8689], ["Al", 0.2934, 0.1714, 0.7782], ["Y", 0.8968, 0.9191, 0.8153], ["O", 0.5338, 0.0064, 0.9645], ["O", 0.6819, 0.8367, 0.962], ["Al", 0.8304, 0.9998, 0.6633], ["O", 0.6568, 0.759, 0.7751], ["Al", 0.9541, 0.4271, 0.7284], ["O", 0.9125, 0.6342, 0.711], ["Y", 0.7299, 0.4884, 0.681], ["O", 0.0093, 0.9379, 0.7209], ["N", 0.0847, 0.3846, 0.9084], ["Y", 0.7014, 0.0844, 0.8361], ["Y", 0.9842, 0.4635, 0.8074], ["O", 0.556, 0.024, 0.7317], ["O", 0.1561, 0.3399, 0.9648], ["O", 0.6461, 0.8449, 0.891], ["Y", 0.1736, 0.6005, 0.8781], ["O", 0.4507, 0.5749, 0.8097], ["N", 0.9342, 0.0986, 0.8578], ["Y", 0.5458, 0.5534, 0.7451], ["O", 0.8153, 0.1446, 0.6468], ["O", 0.7207, 0.5138, 0.7621], ["Al", 0.3374, 0.9995, 0.6678], ["O", 0.469, 0.0072, 0.9111], ["Y", 0.3342, 0.4725, 0.9299], ["Al", 0.9925, 0.6574, 0.9399], ["O", 0.4374, 0.1405, 0.6989], ["N", 0.828, 0.6619, 0.9577], ["O", 0.1831, 0.8563, 0.6477], ["N", 0.0888, 0.0983, 0.7774], ["O", 0.6015, 0.4276, 0.8457], ["N", 0.1951, 0.6061, 0.8278], ["Al", 0.6497, 0.487, 0.94], ["O", 0.1401, 0.8135, 0.9612], ["O", 0.1183, 0.3302, 0.8099], ["N", 0.1094, 0.4814, 0.705]]}, "definitions": "The barrier for holes is the channel's valence edge less the insulator's, and that for electrons is the insulator's conduction edge less the channel's. By our own rule, the glass's valence edge passes over one filled level for every 20 anions, which in oxides usually puts it 0.2 to 0.7 eV under the highest, and with nitrogen can put it further. Its conduction edge passes over up to as many empty levels that are spread over fewer than ten atoms.", "run_times": ["r²SCAN and HSE06 on the channel's crystal (8 atoms): 8 s on 16 vCPUs (Intel Xeon).", "melt, quench and vibrations of the glass with PET-MAD, 6 runs (109 atoms): 2,263 to 2,664 s each on 4 vCPUs (AMD EPYC).", "r²SCAN relaxation of the glass in the DFT code, 6 runs (109 atoms): 154 to 628 s each on 16 vCPUs (AMD EPYC, Intel Xeon).", "levels of the glass in the DFT code, once with HSE06 and twice with dielectric-dependent PBE0, 6 runs (109 atoms): 159 to 283 s each on 16 vCPUs (AMD EPYC).", "melt and quench of the insulator on the channel with PET-MAD, 10 runs (283 atoms): 1,010 to 1,632 s each on 16 vCPUs (AMD EPYC, Intel Xeon).", "r²SCAN relaxation of the stack in the DFT code, 10 runs (379 atoms): 180 to 387 s each on 16 vCPUs (AMD EPYC, Intel Xeon)."]}